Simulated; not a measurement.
{"formula": "Ba3B6O11(OH)2", "space_group": "Pc", "property": "large polarons", "method": {"name": "r²SCAN, by Fröhlich's model and Feynman's solution of it, from the band masses, the Born charges and the vibrations at Γ", "program": "dft", "known_error": "In our tests on six simple semiconductors and halides, the electrons' coupling lay within 20% of the value that follows from measurements in five (listed by Devreese, arXiv:cond-mat/0004497) and was half of it in CuCl (whose measured phonon we took from memory), and holes, edges of d or f bands and compounds of Pb, Bi or Po weren't tested."}, "notes": ["Masses are in electron masses, at the polar phonons' energy from each band edge, and α is the Fröhlich coupling. The model leaves out short-range forces, which can trap a carrier whatever its α.", "The remaining notes are on the crystal's structure and ground state.", "The gap in r²SCAN is typically 20 to 30% too narrow, by our tests."], "caution": "Some of these results are doubtful; see the notes after them.", "values": {"electron_frohlich_coupling": 4.05, "electron_polaron_binding_meV": 216, "electron_polaron_mass_m_e": 2.2, "hole_frohlich_coupling": 9.53, "hole_polaron_binding_meV": null, "hole_polaron_mass_m_e": null, "mean_longitudinal_polar_phonon_meV": 50}, "structure": {"cell": {"a": 6.97, "b": 7.031, "c": 11.327, "beta": 90.2}, "sites": [["Ba", "2a", 0, 0.1451, 0], ["Ba", "2a", 0.2991, 0.2489, 0.673], ["Ba", "2a", 0.6217, 0.2318, 0.2899], ["H", "2a", 0.6217, 0.0653, 0.5855], ["H", "2a", 0.8641, 0.3762, 0.8223], ["B", "2a", 0.1699, 0.2573, 0.2894], ["B", "2a", 0.3118, 0.4958, 0.9304], ["B", "2a", 0.4893, 0.185, 0.9715], ["B", "2a", 0.6519, 0.4942, 0.0293], ["B", "2a", 0.8049, 0.2598, 0.6633], ["B", "2a", 0.9773, 0.3542, 0.4713], ["O", "2a", 0.0181, 0.2283, 0.3667], ["O", "2a", 0.1398, 0.4782, 0.5], ["O", "2a", 0.2106, 0.1375, 0.2011], ["O", "2a", 0.2852, 0.4189, 0.3098], ["O", "2a", 0.346, 0.2884, 0.9129], ["O", "2a", 0.4758, 0.4167, 0.4868], ["O", "2a", 0.494, 0.0041, 0.4645], ["O", "2a", 0.6261, 0.2838, 0.0374], ["O", "2a", 0.6713, 0.0932, 0.6664], ["O", "2a", 0.702, 0.4391, 0.6474], ["O", "2a", 0.8082, 0.4692, 0.4442], ["O", "2a", 0.9079, 0.2651, 0.7778], ["O", "2a", 0.9426, 0.2223, 0.5685]], "relaxed_in": "r²SCAN", "starting_structure": "a measured one from the Crystallography Open Database"}, "ground_state": {"method": "r²SCAN", "program": "dft", "energy_above_hull_meV_per_atom": 0, "magnetic_order": "none"}, "notes_on_the_results": {"notes": ["ε∞ is 2.83 and ε₀ is 8.97, and 1/ε∞ − 1/ε₀, as a mean over directions, is 0.242. The longitudinal polar modes that screen most lie between 18 and 158 meV. One mean stands for them only roughly.", "Electrons, at Γ: the conductivity mass is 0.83, and α uses ⟨√m⟩² = 0.83. Summed over the polar modes, α is 4.05, and with a mean phonon of 50 meV the length √(ħ/2mω) is 9.5 Å. The polaron is bound by 216 meV, and its mass is 2.2.", "Holes, at Γ: the conductivity mass is 2.3, and α uses ⟨√m⟩² = 4.7. Summed over the polar modes, α is 9.53, and with a mean phonon of 50 meV the length √(ħ/2mω) is 4.0 Å. The polaron is bound by 631 meV, and its mass is 2400. With the band's anisotropy, the coupling is taken to add to the polaron's mass as α = 15.89 would in a round band. By direction and band, the masses run from about 0.86 to 26 or more, so one mass stands for them only roughly. The polaron's binding and mass count as no value, since so strongly coupled a carrier may well trap itself and hop, which a large polaron's model doesn't describe."]}, "run_times": {"this_property": ["r²SCAN DFPT Γ-point phonons, permittivity and Born charges with their ground state (48 atoms, 18 k-points, further k-points of its own for the field's response): 3.6 min on 16 vCPUs (Intel Xeon).", "r²SCAN single point with band energies (48 atoms, 18 k-points, bands at 105 k-points): 1.8 min on 16 vCPUs (Intel Xeon).", "Together these used 87 vCPU-minutes."]}}